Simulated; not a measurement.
{"formula": "Cs2CeS2Cl2", "space_group": "I4/mmm", "property": "effective masses", "method": {"name": "r²SCAN+rVV10 without spin–orbit coupling or phonons, as the bare bands' conductivity masses, averaged over each edge's carriers at 300 K", "program": "The DFT code and BoltzTraP2 26.3.1"}, "notes": ["A carrier's mass is the harmonic mean over directions.", "The distance to the next band is the least at one k-point, among the states within 0.1 eV of the edge.", "Values are capped at 50 mₑ. A heavier mass is only rough, and the interpolation's noise can make it far too light.", "Coordinates of k are in the reciprocal axes of the conventional cell."], "caution": "Some of these results are doubtful; see the notes after them.", "structure": {"cell": {"a": 5.304, "c": 17.392}, "sites": [["Cs", "4e", 0, 0, 0.3585], ["Ce", "2a", 0, 0, 0], ["S", "4c", 0, 0.5, 0], ["Cl", "4e", 0, 0, 0.1589]], "relaxed_in": "r²SCAN+rVV10", "starting_structure": "a calculated one from the Alexandria database"}, "values": {"electron_mass_mₑ": "over 50", "electron_masses_by_direction_mₑ": {"in the ab plane": "over 50", "along c": "over 50"}, "electron_density_of_states_mass_mₑ": 45, "effective_density_of_conduction_states_at_300_K_per_cm3": 7.6e+21, "conduction_bottom_at": "zone-boundary point k = (0.5, 0.5, 0)", "distance_to_the_next_conduction_band_eV": 0.03, "hole_mass_mₑ": 0.71, "hole_masses_by_direction_mₑ": {"in the ab plane": 0.47, "along c": "over 50"}, "hole_density_of_states_mass_mₑ": 1.7, "effective_density_of_valence_states_at_300_K_per_cm3": 5.6e+19, "valence_top_at": "zone-boundary point k = (0.5, 0.5, 0)", "distance_to_the_next_valence_band_eV": 1.24}, "ground_state": {"method": "r²SCAN+rVV10", "program": "dft", "energy_above_hull_meV_per_atom": 79, "magnetic_order": "none"}, "notes_on_the_results": {"notes": ["Electrons, whose edge lies at the zone-boundary point k = (0.5, 0.5, 0): 59 mₑ in the ab plane and over 3200 along c, with a harmonic mean of 88. Their density-of-states mass, with all bands and valleys, is 45.2 mₑ. At the edge's own wavevector, the next band lies 0.03 eV higher. Among the states within 0.1 eV of the edge, that vertical distance is no smaller.", "Holes, whose edge lies at the zone-boundary point k = (0.5, 0.5, 0): 0.47 mₑ in the ab plane and over 100000 along c, with a harmonic mean of 0.71. Their density-of-states mass, with all bands and valleys, is 1.72 mₑ. At the edge's own wavevector, the next band lies 1.34 eV lower. Among the states within 0.1 eV of the edge, that vertical distance falls to about 1.24 eV.", "The gap of these bands, 0.64 eV, is well under HSE06's with spin–orbit coupling, 1.19, so their edges may be other states than the real ones, or have other shapes.", "The conduction band may be cerium's 4f, which r²SCAN misplaces.", "The remaining notes are on the crystal's structure and ground state.", "At its size, the gap in r²SCAN+rVV10 is typically 20 to 40% too narrow, by our tests, and can be under half the real one."], "on_the_method": {"known_error": "We have no test on bands as narrow as its electrons', whose masses depend strongly on the functional, and whose real carriers often hop as small polarons."}}, "run_times": {"this_property": ["r²SCAN+rVV10 single point with band energies, 3 runs (7 atoms, 100 k-points): from 12 s (bands at 30 k-points) to 14 s (bands at 16 k-points) on 4 vCPUs (Intel Xeon), summing to 38 s.", "r²SCAN+rVV10 single point with band energies, 4 runs (7 atoms, 100 k-points): from 7 s to 30 s (both of those: bands at 320 k-points) on 16 vCPUs, summing to 66 s.", "BoltzTraP2, band interpolation and Boltzmann transport (7 atoms, 8 bands, 336 irreducible k-points): 19 s on 4 vCPUs (Intel Xeon).", "Together these used 21 vCPU-minutes."]}}